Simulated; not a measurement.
{"subject": "Diffusion of one Ge adatom on θ-TaN(0001), with a full layer of NH in the places of the next N", "series": ["Adatoms on θ-TaN(0001), with a full layer of NH in the places of the next N, in which the adatom changes"], "substrate": "The cell has Ta₄₈H₁₂N₄₈ and one adatom, in 10.15 × 10.15 Å at 120°, and is 26.4 Å high. The slab was cut from the bulk crystal, with 7 atomic layers, and Ta outermost on both sides before its top was covered. The lowest 3 are held at the bulk's places. Its lattice constants are r²SCAN+rVV10's. θ-TaN has the structure of WC, and isn't the usual hexagonal phase, ε. Barrier films are mostly cubic or amorphous. The full, ordered layer is an idealised ending. The clean slab was relaxed in each semilocal method, also from one random shake, which found nothing lower by over 0.02 eV.", "method": {"rev-vdW-DF2": "Plane-wave PAW in the DFT code, with a cutoff of 510 eV (the middle of a smooth one), 3 × 3 k-points centred on Γ, Gaussian smearing of 0.15 eV extrapolated to zero, and a dipole correction. Sites and saddles were run without spin, unless a test of each found a lower magnetic state. Each site and saddle is converged to 0.03 eV/Å on DFT's own forces, and each saddle's DFT curvature along its path is negative or nearly zero, unless a doubt says otherwise. Forces had an SCF tolerance of 1e-6 eV an atom, which is looser than the default. Each energy had the default, and the program's search for lower electronic states. In a magnetic slab that search keeps the order of the slab's moments.", "r²SCAN+rVV10": "Converged in the same way in the same cell, with a cutoff of 510 eV. Its points began at rev-vdW-DF2's, and it had no search of its own for other sites or paths.", "RPBE": "Converged in the same way in the same cell, with a cutoff of 510 eV. Its points began at rev-vdW-DF2's, and it had no search of its own for other sites or paths.", "search": "The learned potential PET-MAD-S v1.6.0 and then PET-OMat-S v1.0.0, corrected to this case's 16 rev-vdW-DF2 points, proposed the structures. From 6 unlike places it found 2 sites and traced 3 paths between sites. Exchange with the surface's atoms isn't covered. Every energy here is DFT's, but which sites a saddle joins, and the stability of each point in other directions, rest on that corrected potential. Two uncorrected potentials also relaxed starts on and between the surface's caps. DFT tried 2 proposals of theirs, which gave no site under the lowest until then.", "left_out": "The energies have no zero-point or thermal part, and no spin–orbit coupling. The cell is neutral, and the surface has no defects but those named."}, "known_errors": ["Against 87 measured barriers on flat faces, mostly of metals, r²SCAN+rVV10's median error is 26% (0.08 eV), more often too high than too low, which misses our mark of 20%. Between cases that share an adatom or a substrate and differ by over 0.1 eV, it has the right order in 169 of 186 pairs, with a mean error of 47% of the mean difference. The measurements have errors too, and those of different laboratories sometimes differ severalfold. Only 9 of them aren't on metals (Ge(001), Si(001), TiO2(110), graphene), and there the median error is 31% (0.09 eV), or 26% in PBEsol.", "Against 26 measured adsorption energies of metal atoms, nearly all on metals, r²SCAN+rVV10's median error is 26% (0.53 eV; always guessing the measured median gives 15%), and it binds too strongly in 21. That misses our mark of 10%.", "A harder search from other starts, begun on another potential, was made for 19 random cases of this sort (4 slower ones, on the less symmetric faces above all, had not ended, and may do worse). It changed 1 of 18 barriers by over 0.03 eV (+0.12 eV), and 3 more had a value in only one of the searches. Rearranged structures are only met by chance, and it met one over 0.1 eV below the usual search's lowest in 4 of those cases. In one its lowest site was 0.1 eV (3%) lower.", "Thicker or wider slabs of this sort weren't tried with an adatom."], "meanings": "An adsorption energy is from the clean slab and the free atom, and is negative where the atom binds. A barrier for hopping is the highest saddle on the lowest route that was found from the adatom's lowest site to a copy of it, less that site's energy. A structure counts as rearranged, and not as a site, if an atom of the slab has left its place, or if the adatom lies over 2 Å below where it would touch the slab from above (by covalent radii). Hydrogen isn't counted in that height, and at a site the hydrogens may have turned, and one may have left its atom, by up to 4.2 Å.", "doubts": ["Some of these results are doubtful; see the notes after them."], "energies_eV": {"barrier for hopping, in the easiest direction": {"rev-vdW-DF2": 0.435, "r²SCAN+rVV10": 0.536, "RPBE": 0.447}, "adsorption energy": {"rev-vdW-DF2": -3.256, "r²SCAN+rVV10": -3.468, "RPBE": -2.564}, "adsorption energy in a structure with a surface bond to H opened": {"rev-vdW-DF2": -2.506, "r²SCAN+rVV10": -2.566, "RPBE": -1.841}}, "agreement_between_methods": ["The barrier for hopping spans 0.101 eV among these 3 methods, or 21% of their mean size.", "The adsorption energy spans 0.904 eV among these 3 methods, or 29% of their mean size.", "The adsorption energy in a structure with a surface bond to H opened spans 0.725 eV among these 3 methods, or 31% of their mean size.", "They agree on the sign of each energy that more than one of them gives."], "rates_per_second": {"about": "At 25, 100, 250 and 400 °C, for crossing one copy of that saddle from the site that its barrier counts from, by transition-state theory with no tunnelling or recrossing. Every method takes rev-vdW-DF2's prefactors, which treat the adatom alone, on a held slab, as a quantum harmonic oscillator. The prefactors haven't been checked against measurements, and an error of 0.1 eV in a barrier changes a rate 49-fold at 25 °C and 5.6-fold at 400 °C.", "hopping, in the easiest direction": {"prefactor": "4.5e12, 4.5e12, 4.5e12, 4.5e12 (from vibrations of 5.4, 5.4 and 7.4 THz at the site, and 6.5 and 7.4 THz across the saddle)", "rev-vdW-DF2": "2.0e5, 6.0e6, 2.9e8, 2.5e9", "r²SCAN+rVV10": "4.0e3, 2.6e5, 3.1e7, 4.4e8", "RPBE": "1.3e5, 4.1e6, 2.2e8, 2.0e9", "fastest_over_slowest": "51, 23, 9.4, 5.7"}}, "routes_in_rev-vdW-DF2": {"barrier for hopping, in the easiest direction": "Routes of this height span the whole plane. On the corrected potential one of them has 3 moves, of 1.4, 0.5 and 1.4 Å, and advances by (0.0, 2.9) Å."}, "sites_and_saddles_in_rev-vdW-DF2": {"lowest site": {"nearest_neighbours_A": "3 N at 2.01, 3 H at 2.42, 3 Ta at 3.09", "height_over_the_clean_slab's_outermost_atom_A": 0.32, "most_displaced_atom_of_the_slab": "H, by 0.70 Å", "adatom's_Bader_charge_e": 1.07, "adatom's_Hirshfeld_moment_muB": 0.0, "change_in_the_work_function_eV": -0.06, "atoms_around_the_adatom_A": "Ge 0.00 0.00 0.00; N -0.81 1.41 -1.18; N 1.63 0.00 -1.18; N -0.81 -1.41 -1.18; H -1.19 2.05 -0.47; H -1.19 -2.06 -0.47; H 2.37 0.00 -0.47; Ta -1.71 0.00 -2.57; Ta 0.86 1.48 -2.57; Ta 0.86 -1.48 -2.57; H -3.40 0.00 -0.30; H 1.70 -2.95 -0.30; H 1.70 2.95 -0.30; N -3.40 0.00 -1.33; N 1.70 2.94 -1.33; N 1.70 -2.94 -1.33"}, "saddle of the hop": {"energy_over_the_lowest_site_eV": 0.435, "nearest_neighbours_A": "2 N at 1.94, 2 H at 2.35, 1 H at 2.70, 1 N at 2.80, 1 H at 2.87, 1 Ta at 2.91, 1 N at 3.09, 2 Ta at 3.45", "height_over_the_clean_slab's_outermost_atom_A": 0.46, "most_displaced_atom_of_the_slab": "H, by 0.81 Å", "adatom's_Bader_charge_e": 0.96, "adatom's_Hirshfeld_moment_muB": 0.0, "change_in_the_work_function_eV": -0.15, "adatom's_rough_share_of_the_motion_along_the_path": 0.78, "atoms_around_the_adatom_A": "Ge 0.00 0.00 0.00; N -1.18 -0.79 -1.31; N 1.28 0.63 -1.31; H -1.74 -1.42 -0.70; H 2.10 0.80 -0.70; H -1.33 2.30 -0.45; N -1.20 2.08 -1.44; H 1.42 -2.45 -0.44; Ta 0.52 -0.90 -2.72; N 1.36 -2.36 -1.45; Ta -2.04 0.61 -2.71; Ta 0.49 2.07 -2.71; H -3.73 0.62 -0.45; H 1.33 3.54 -0.45; H -1.19 -3.84 -0.45; H 3.93 -0.89 -0.45; N -3.73 0.60 -1.47; N 1.34 3.53 -1.47; Ta 3.05 0.59 -2.74; Ta -2.03 -2.35 -2.74"}, "other site 1": {"energy_over_the_lowest_site_eV": 0.294, "nearest_neighbours_A": "2 N at 1.99, 2 H at 2.38, 1 N at 2.42, 1 H at 2.46, 1 Ta at 2.72", "height_over_the_clean_slab's_outermost_atom_A": 0.43, "most_displaced_atom_of_the_slab": "H, by 0.82 Å", "adatom's_Bader_charge_e": 0.9, "adatom's_Hirshfeld_moment_muB": 0.0, "change_in_the_work_function_eV": -0.08, "atoms_around_the_adatom_A": "Ge 0.00 0.00 0.00; N 0.63 -1.40 -1.27; N 0.63 1.40 -1.27; H 0.45 -2.24 -0.68; H 0.45 2.24 -0.68; N -2.00 0.00 -1.37; H -2.42 0.00 -0.43; Ta -0.30 0.00 -2.70; H 3.16 0.00 -0.42; N 3.14 0.00 -1.44; H -2.01 2.97 -0.41; H -2.01 -2.97 -0.41; Ta 2.26 -1.45 -2.68; Ta 2.26 1.45 -2.68; N -1.97 -2.94 -1.44; N -1.97 2.94 -1.44; Ta -0.29 -2.93 -2.70; Ta -0.29 2.93 -2.70; Ta -2.81 1.48 -2.69; Ta -2.81 -1.48 -2.69"}, "structure with a surface bond to H opened": {"found": "Apart from the search, by a relaxation that began with the atom inside such a bond. Here one N–H bond has gone from 1.02 to 2.66 Å, with that H 1.65 Å from the adatom. Any other method relaxed this structure.", "nearest_neighbours_A": "1 H at 1.65, 1 N at 1.86, 1 H at 2.63, 1 H at 2.79, 1 H at 2.96, 1 N at 2.97, 1 N at 3.09, 1 H at 3.14, 1 Ta at 3.16", "height_over_the_clean_slab's_outermost_atom_A": 0.73, "most_displaced_atom_of_the_slab": "H, by 1.93 Å, with its neighbours 1 Ge at 1.65 Å", "adatom's_Hirshfeld_moment_muB": 0.0, "atoms_around_the_adatom_A": "Ge 0.00 0.00 0.00; H 1.41 0.75 0.41; N 0.45 -0.49 -1.74; H -2.30 1.04 -0.73; H 0.50 2.64 -0.73; H -2.13 -1.92 -0.74; N -2.17 1.03 -1.75; N 0.43 2.52 -1.74; H 2.88 1.01 -0.75; Ta -0.43 1.02 -2.96; N -2.13 -1.92 -1.76; H 0.40 -3.37 -0.74; H 2.95 -1.88 -0.74; Ta -0.44 -1.90 -3.00; N 2.97 1.03 -1.77; Ta 2.10 -0.44 -3.00; N 0.41 -3.39 -1.76; N 2.96 -1.91 -1.76"}}, "clean_surface": {"work_function_eV": {"rev-vdW-DF2": 3.18, "r²SCAN+rVV10": 2.89, "RPBE": 2.87}, "top_layer's_d_band_centre_from_the_Fermi_level_eV": {"rev-vdW-DF2": {"Ta": 2.07}}, "largest_Hirshfeld_moment_of_an_atom_muB": {"rev-vdW-DF2": 0.0, "r²SCAN+rVV10": 0.32, "RPBE": 0.0}}, "free_atom": {"moment_muB": {"rev-vdW-DF2": 2.0, "r²SCAN+rVV10": 2.0, "RPBE": 2.0}}, "notes_on_the_results": {"doubts": ["The search's lowest site opens no bond of the surface's caps. A separate start, with the atom inside one of the surface's bonds to H, ended with one N–H bond open, 0.75 eV higher in rev-vdW-DF2. That is only a local minimum, and other such structures, which can be far lower, weren't sought.", "For the clean slab, the program warned in r²SCAN+rVV10 that a lower magnetic order may exist.", "For the lowest site, saddle of the hop and other site 1, the program warned in r²SCAN+rVV10 that it couldn't confirm the electronic state as the lowest.", "The clean slab is magnetic in r²SCAN+rVV10 (up to 0.32 μB on an atom), but not in rev-vdW-DF2 and RPBE. That magnetism may be an error of the functional, which its values then carry."]}, "run_times": ["r²SCAN+rVV10 relaxation of a clean slab (108 atoms): 7,607 s on 16 vCPUs (AMD EPYC).", "rev-vdW-DF2 relaxation of a clean slab, 2 runs (108 atoms): 105 to 492 s each on 16 vCPUs (AMD EPYC).", "search for sites and paths on the learned potential PET-MAD-S v1.6.0 (109 atoms): 623 s on 8 vCPUs (AMD EPYC).", "rev-vdW-DF2 single points that steer the search in the DFT code, 5 runs (109 atoms): 94 to 610 s each on 16 vCPUs (AMD EPYC 9755, Intel Xeon).", "search for sites and paths on the learned potential PET-OMat-S v1.0.0, corrected to the DFT points so far, 4 runs (109 atoms): 128 to 260 s each on 8 vCPUs (AMD EPYC).", "rev-vdW-DF2 points that settle a minimum, and its search for lower states, in the DFT code, 3 runs (109 atoms): 488 to 1,486 s each on 16 vCPUs (AMD EPYC, Intel Xeon).", "rev-vdW-DF2 points that settle a saddle, and its search for lower states, in the DFT code, 2 runs (109 atoms): 637 to 1,206 s each on 16 vCPUs (Intel Xeon).", "search for sites between the caps, on the learned potential PET-MAD-S v1.6.0 (109 atoms): 88 s on 16 vCPUs (AMD EPYC).", "search for sites between the caps, on the learned potential PET-OMat-S v1.0.0 (109 atoms): 54 s on 16 vCPUs (Intel Xeon).", "rev-vdW-DF2 single point of a clean slab, with the search for lower states, in the DFT code (108 atoms): 520 s on 16 vCPUs (AMD EPYC).", "rev-vdW-DF2 states of a free atom in the DFT code (1 atoms): 90 s on 8 vCPUs (AMD EPYC).", "rev-vdW-DF2 points that settle a minimum, and its search for lower states, in the DFT code (109 atoms): 76 s on one H100.", "r²SCAN+rVV10 points that settle a minimum, and its search for lower states, in the DFT code (109 atoms): 224 s on one H100.", "RPBE relaxation of a clean slab, 2 runs (108 atoms): 105 to 1,161 s each on 16 vCPUs (AMD EPYC).", "RPBE points that settle a minimum, and its search for lower states, in the DFT code (109 atoms): 56 s on one H100.", "rev-vdW-DF2 single points for the adatom's vibrations in the DFT code, 2 runs (109 atoms): 458 to 588 s each on 16 vCPUs (AMD EPYC 9755, Intel Xeon 6975P-C).", "r²SCAN+rVV10 single point of a clean slab, with the search for lower states, in the DFT code (108 atoms): 3,255 s on 16 vCPUs (AMD EPYC).", "r²SCAN+rVV10 states of a free atom in the DFT code (1 atoms): 141 s on 8 vCPUs (AMD EPYC).", "r²SCAN+rVV10 points that settle a minimum, and its search for lower states, in the DFT code, 2 runs (109 atoms): 6,722 to 9,756 s each on 32 vCPUs (Intel Xeon).", "r²SCAN+rVV10 points that settle a saddle, and its search for lower states, in the DFT code, 2 runs (109 atoms): 2,754 to 3,889 s each on 32 vCPUs (AMD EPYC).", "RPBE single point of a clean slab, with the search for lower states, in the DFT code (108 atoms): 1,010 s on 16 vCPUs (AMD EPYC).", "RPBE states of a free atom in the DFT code (1 atoms): 87 s on 8 vCPUs (AMD EPYC 9755).", "RPBE points that settle a minimum, and its search for lower states, in the DFT code, 2 runs (109 atoms): 1,993 to 2,054 s each on 16 vCPUs (Intel Xeon).", "RPBE points that settle a saddle, and its search for lower states, in the DFT code, 2 runs (109 atoms): 973 to 1,896 s each on 16 vCPUs (AMD EPYC, Intel Xeon)."]}